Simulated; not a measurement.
{"formula": "Pd2OF2", "space_group": "P1", "property": "Bader charges", "method": {"name": "r²SCAN, with Bader's analysis of the density", "program": "our DFT code", "known_error": "In our tests on over 100 crystals, our DFT code's and VASP's mean charges of an element differed by 0.01 e in the median, and by about 0.3 e at most, in perchlorates, where our DFT code's match a calculation with all the electrons."}, "notes": ["Sites are numbered by element in the order of the structure's list, and are given only where an element's atoms differ by 0.05 e or more.", "A Bader charge is not an oxidation state: in a salt it's usually smaller, and in an alloy it also counts how the atoms share the space.", "Our own script averages the atoms' charges, and gives any maximum of the density on a bond between two like atoms of a non-metal or metalloid to those atoms."], "caution": "The crystal's structure or ground state is in some doubt; see the notes after the results.", "structure": {"cell": {"a": 4.698, "b": 5.317, "c": 5.832, "alpha": 77.74, "beta": 72.34, "gamma": 82.44}, "sites": [["Pd", "1a", 0, 0, 0], ["Pd", "1a", 0.1703, 0.5443, 0.6361], ["Pd", "1a", 0.4435, 0.3321, 0.9977], ["Pd", "1a", 0.684, 0.0355, 0.6287], ["O", "1a", 0.8459, 0.2898, 0.7746], ["O", "1a", 0.8827, 0.7715, 0.8281], ["F", "1a", 0.0348, 0.2498, 0.2081], ["F", "1a", 0.1801, 0.7157, 0.1953], ["F", "1a", 0.4566, 0.2985, 0.4303], ["F", "1a", 0.5204, 0.7744, 0.5094]], "relaxed_in": "r²SCAN", "starting_structure": "a calculated one from the Open Quantum Materials Database"}, "values": {"mean_charges_e": {"Pd": 1.02, "O": -0.8, "F": -0.62}, "charges_of_unlike_sites_e": {"Pd1": 1.05, "Pd2": 1.13, "Pd3": 0.82, "Pd4": 1.08}, "mean_basin_volumes_Å3": {"Pd": 15.7, "O": 10.8, "F": 12.8}}, "ground_state": {"method": "r²SCAN", "program": "our DFT code", "energy_above_hull_meV_per_atom": 134, "magnetic_order": "none"}, "notes_on_the_results": {"notes": ["The remaining notes are on the crystal's structure and ground state.", "Another structure of this formula, one from OQMD in space group I4_1/amd, lies 26 meV per atom below the crystal.", "In r²SCAN, a gap as narrow as this crystal's is often half the real one, or less."]}, "run_times": {"this_property": ["Our DFT code, r²SCAN single point with Bader charges (10 atoms, 294 k-points): 15 s on 16 vCPUs (AMD EPYC)."]}}